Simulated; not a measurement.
{"formula": "Y3MnO7", "space_group": "C222_1", "property": "Bader charges", "method": {"name": "r²SCAN+U (U = 1.7 eV on Mn), with Bader's analysis of the density", "program": "our DFT code", "known_error": "In our tests on over 100 crystals, our DFT code's and VASP's mean charges of an element differed by 0.01 e in the median, and by about 0.3 e at most, in perchlorates, where our DFT code's match a calculation with all the electrons."}, "notes": ["Sites are numbered by element in the order of the structure's list, and are given only where an element's atoms differ by 0.05 e or more.", "A Bader charge is not an oxidation state: in a salt it's usually smaller, and in an alloy it also counts how the atoms share the space.", "Our own script averages the atoms' charges, and gives any maximum of the density on a bond between two like atoms of a non-metal or metalloid to those atoms.", "The remaining notes are on the crystal's structure and ground state.", "In our tests on oxides, the gap in r²SCAN with a U missed measured ones by 0.5 eV on average, and was about as often too wide as too narrow.", "r²SCAN+U can choose the wrong magnetic order, or give one to a crystal that really has none."], "caution": "The crystal's structure or ground state is in some doubt; see the notes after the results.", "structure": {"cell": {"a": 7.492, "b": 10.093, "c": 7.325}, "sites": [["Y", "4a", 0.0325, 0, 0], ["Y", "8c", 0.2286, 0.2727, 0.7555], ["Mn", "4a", 0.488, 0, 0], ["O", "4b", 0, 0.1347, 0.25], ["O", "4b", 0, 0.5637, 0.25], ["O", "4b", 0, 0.8623, 0.25], ["O", "8c", 0.1897, 0.3884, 0.0324], ["O", "8c", 0.1991, 0.3751, 0.4752]], "relaxed_in": "r²SCAN+U (U = 1.7 eV on Mn)", "starting_structure": "a calculated one from the Alexandria database"}, "values": {"mean_charges_e": {"Y": 2.24, "Mn": 2.03, "O": -1.25}, "charges_of_unlike_sites_e": {"O1": -1.46, "O2": -1.2, "O3": -1.43, "O4": -1.03, "O5": -1.3}, "mean_basin_volumes_Å3": {"Y": 12.2, "Mn": 6.9, "O": 13.6}}, "ground_state": {"method": "r²SCAN+U", "program": "our DFT code", "energy_above_hull_meV_per_atom": 83, "magnetic_order": "ferromagnetic", "kind_of_order_is_decided_in_this_method": false}, "notes_on_the_results": {"notes": ["The remaining notes are on the crystal's structure and ground state.", "The magnetic order is undecided, since the lowest states are too close to rank with confidence.", "The gap depends on the order: in r²SCAN+U and on the same k-points, another state, with opposed spins and no net moment, has a gap that is 0.22 eV wider."]}, "run_times": {"this_property": ["Our DFT code, r²SCAN+U single point with Bader charges (22 atoms, 144 k-points, spin-polarised): 39 s on 16 vCPUs (AMD EPYC)."]}}